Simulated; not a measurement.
{"formula": "C6H4BrClO", "space_group": "P2_1/c", "property": "relaxed structure and formation energy", "method": {"name": "r²SCAN+rVV10", "program": "dft", "known_error": "On molecular and organic crystals with hydrogen in our tests, none with a Hubbard U, it put 14 formation energies 0.1 eV per atom below their measured enthalpies, and made volumes 5% too small, on average. Its competing phases and elements may have used any of our builds. Put on one zero, their energies agreed within 0.13 meV per atom in nine of ten, but about one magnetic run in fifty ended in another state."}, "notes": ["The hull is built from a list of measured and predicted phases of these elements, in the same method. Most of those were relaxed by a learned potential and then loosely by DFT, which in a few left the potential's cell as it was.", "The formation energy leaves out zero-point energy, which matters with so much hydrogen.", "The cohesive energy is relative to free atoms, and not to free molecules.", "An organic compound can lie far above the hull and still keep, since its bonds change only over high barriers.", "The groups are judged by their atoms' distances, and leave out bonds to metals.", "A label such as C1 counts that element's sites, in the structure's order.", "The formation energy is relative to graphite, H₂ molecules, O₂ molecules, solid Br₂ and Cl₂ molecules.", "In a crystal of molecules, the gap in r²SCAN+rVV10 was typically 35 to 45% narrower than by G₀W₀ in our tests."], "structure": {"cell": {"a": 11.375, "b": 3.997, "c": 15.197, "beta": 108.66}, "sites": [["C", "4e", 0.1363, 0.105, 0.1339], ["C", "4e", 0.1617, 0.5149, 0.7239], ["C", "4e", 0.2215, 0.0504, 0.0873], ["C", "4e", 0.2706, 0.6882, 0.7678], ["C", "4e", 0.3313, 0.6234, 0.6302], ["C", "4e", 0.3545, 0.7419, 0.7203], ["H", "4e", 0.0208, 0.2163, 0.2454], ["H", "4e", 0.0511, 0.24, 0.1002], ["H", "4e", 0.2895, 0.722, 0.3383], ["H", "4e", 0.4394, 0.6223, 0.2534], ["O", "4e", 0.0791, 0.0304, 0.2719], ["Br", "4e", 0.1829, 0.2169, 0.965], ["Cl", "4e", 0.4399, 0.6946, 0.5748]], "relaxed_in": "r²SCAN+rVV10", "before_relaxation": {"source": "a measured one from the Crystallography Open Database", "space_group": "P2_1/c", "cell": {"a": 11.457, "b": 4.111, "c": 15.233, "beta": 108.91}, "sites": [["C", "4e", 0.1366, 0.1048, 0.1324], ["C", "4e", 0.1607, 0.5149, 0.7213], ["C", "4e", 0.2214, 0.0539, 0.0865], ["C", "4e", 0.2673, 0.6849, 0.7642], ["C", "4e", 0.3287, 0.6177, 0.629], ["C", "4e", 0.3517, 0.7368, 0.7187], ["H", "4e", 0.033, 0.181, 0.252], ["H", "4e", 0.064, 0.2184, 0.1036], ["H", "4e", 0.2823, 0.7351, 0.324], ["H", "4e", 0.4239, 0.6488, 0.2477], ["O", "4e", 0.0782, 0.026, 0.2686], ["Br", "4e", 0.1845, 0.2201, 0.9651], ["Cl", "4e", 0.4379, 0.6853, 0.5746]]}}, "values": {"formation_energy_eV_per_atom": -0.169, "energy_above_hull_meV_per_atom": 246, "cohesive_energy_eV_per_atom": 4.88, "band_gap_eV": 3.66, "gap_is_direct": true, "least_direct_gap_eV": 3.66, "density_g_per_cm3": 2.1, "volume_Å3_per_atom": 12.59, "magnetic_order": "none", "covalent_groups_of_non_metals_per_formula_unit": {"C6H4BrClO": 1}, "dimensions_of_bonding": 0, "is_polar": false, "nearest_neighbours_Å": {"H–O": 0.99, "C–H": 1.08, "C–O": 1.37, "C–C": 1.38, "C–Cl": 1.73, "C–Br": 1.89}, "neighbours": {"C1, C4 and C6": "1 H at 1.08 Å and 2 C at 1.38 to 1.39 Å (C–C–C 119 to 121°)", "C2": "1 O at 1.37 Å and 2 C at 1.39 Å", "C3": "2 C at 1.39 Å (120° apart) and 1 Br at 1.89 Å", "C5": "2 C at 1.39 Å (119° apart) and 1 Cl at 1.73 Å", "H1": "1 O at 0.99 Å, facing 1 O at 1.66 Å (O–H···O 165°)", "H2, H3 and H4": "1 C at 1.08 Å", "O": "1 H at 0.99 Å and 1 C at 1.37 Å", "Br": "1 C at 1.89 Å", "Cl": "1 C at 1.73 Å"}, "lowest_mixture_of_other_formulas": [{"formula": "C", "share_of_atoms": 0.462}, {"formula": "(H3O)Br", "space_group": "R3m", "share_of_atoms": 0.385, "formation_energy_eV_per_atom": -0.827, "structure_is_from": "the Materials Project"}, {"formula": "HCl", "space_group": "Cmc2_1", "share_of_atoms": 0.154, "formation_energy_eV_per_atom": -0.632, "structure_is_from": "the Materials Project"}], "energy_above_that_mixture_meV_per_atom": 246}, "measured": ["Measured at 150 K: a = 11.457 Å, b = 4.111 Å, c = 15.233 Å and β = 108.91° (Mukherjee and Desiraju, IUCrJ, 2013; COD 1513583). The relaxed volume is 3.5% smaller. In the measured cell, the relaxed fractional coordinates put every atom but H within 0.06 Å of its measured place, and every H within 0.22 Å. A measured place of H is often rough, above all where it was found with X-rays, which hardly see H and put it too near the atom that it is bonded to.", "Measured: volume 13.05 Å³/atom (150 K, diffraction)."], "notes_on_the_results": {"notes": ["DFT reaches this structure both by itself and after a learned potential has taken the relaxation's first steps. No distortion of lower symmetry was looked for, except any that an order of spins or orbitals brings, so the crystal may be unstable against one.", "The strongest bonds, judged by their lengths, form separate C₆H₄OBrCl groups, and the shortest contact between those is H–O at 1.66 Å. Between atoms other than H it is O–O at 2.63 Å.", "Another structure of this formula, in space group I4_1/a, made of separate C₆H₄OBrCl molecules whose atoms are bonded differently, is level with the crystal, and has nearly the same volume.", "The relaxed crystal is itself among the listed phases, and the Materials Project or the COD lists a sample in its space group.", "No moments survive from a start with parallel spins.", "The band gap is direct, at Γ."]}, "run_times": {"relaxation_and_ground_state": ["The learned potential PET-MAD, first guess at the structure, which DFT may not use (52 atoms): 46 s on 4 vCPUs (AMD EPYC).", "r²SCAN+rVV10 single point, 2 runs (52 atoms, spin-polarised): 17 s (18 k-points) and 27 s (16 k-points) on 16 vCPUs (Intel Xeon).", "r²SCAN+rVV10 relaxation, 5 runs (52 atoms): from 13 s (16 k-points, 2 steps) to 48 s (18 k-points, 12 steps) on 16 vCPUs, summing to 2.0 min.", "r²SCAN+rVV10 single point with band energies, 2 runs (52 atoms, 16 k-points): 7 s (bands at 12 k-points) and 20 s (bands at 55 k-points) on 16 vCPUs (AMD EPYC).", "Together these used 54 vCPU-minutes."]}}